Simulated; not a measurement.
{"formula": "SrLaMg2", "space_group": "P4/mmm", "property": "orbital make-up of the electronic states", "method": {"name": "r²SCAN, with Löwdin's projections of the states", "program": "our DFT code", "known_error": "In our tests on 61 crystals, our DFT code and VASP agreed within 0.05 eV on a centre and 1 point on a share nine times in ten, but another choice of orbitals often changes a share by 10 to 60% of itself, and typically moves a centre by 0.1 eV, or by 0.3 for an early metal's d and 0.7 for a metal's p."}, "notes": ["Our DFT code projects the states on free atoms' orbitals, made orthogonal by Löwdin's method, and our own script averages over energy, so counts and shares are approximate.", "A shell's centre is the mean energy of the middle 80% of its filled states, over all its element's atoms, and its marks are the means around their 10% and 90% points. Its count includes its share of the bonds, so a formally empty shell has one too.", "Energies are from the Fermi level, and states are counted down to −12 eV, or −17 for La 5d. A shell may have gaps between its marks, so its centre is a mean and needn't be a level. Weight in a distant band can pull a mark far out, and the centre too.", "Densities of states are of both spins, and are converged to about 5%, except beside narrow peaks and in dips. Those at the Fermi level are averaged over about 0.1 eV, so beside a steep edge they take in its tail.", "The rest of the states lies in shells that aren't named, such as most elements' outer s, or in no orbital, as between the atoms. Most metals' empty p shells aren't projected on, so their neighbours' counts and shares take in part of that weight.", "The empty d shell of Sr is projected on for the shares, and not for the counts.", "The d shells of Sr and La are wide enough to take in part of the neighbours' states, so their weight in the filled states and at the Fermi level can be too high.", "The f shell of La is empty in the free atom, so its count is mixed in from other states, and its weight in the filled states and at the Fermi level depends much on the projection."], "caution": "The crystal's structure or ground state is in some doubt; see the notes after the results.", "structure": {"cell": {"a": 4.111, "c": 8.118}, "sites": [["Sr", "1a", 0, 0, 0], ["La", "1b", 0, 0, 0.5], ["Mg", "2h", 0.5, 0.5, 0.2714]], "relaxed_in": "r²SCAN", "starting_structure": "a calculated one from the Alexandria database"}, "values": {"filled_shells": {"La 5d": {"electrons_per_atom": 2.9, "centre_eV": -1.13, "lower_mark_eV": -2.7, "upper_mark_eV": -0.2}, "La 4f": {"electrons_per_atom": 0.1, "centre_eV": -0.54, "lower_mark_eV": -1.5, "upper_mark_eV": -0.1}}, "states_at_the_fermi_level_per_eV_per_atom": 0.79, "mean_states_per_eV_per_atom_in_ranges_from_the_fermi_level": {"−1.5 to 0 eV": 0.77, "−0.3 to 0 eV": 0.72, "0 to 0.3 eV": 0.85, "0 to 1.5 eV": 0.93}, "shares_at_the_fermi_level_percent": {"La 5d": 39, "Sr 4d": 25, "La 4f": 5, "the rest": 31}, "states_at_the_fermi_level_per_eV_per_atom_of_its_element": {"Sr 4d": 0.79, "La 5d": 1.22, "La 4f": 0.15}}, "ground_state": {"method": "r²SCAN", "program": "our DFT code", "energy_above_hull_meV_per_atom": 35, "magnetic_order": "antiferromagnetic", "kind_of_order_is_decided_in_this_method": false}, "notes_on_the_results": {"notes": ["Within 1.5 eV of the Fermi level the density of states, per eV and atom and averaged over about 0.1 eV, is highest (1.98) at the upper end of that range. Within 1.5 eV of the Fermi level it is lowest (0.31) at the lower end of that range.", "The remaining notes are on the crystal's structure and ground state.", "Learned potentials relaxed some other structures of this formula and put them higher, and DFT didn't calculate them, so one may still be lower.", "The magnetic order is undecided, since the lowest states are too close to rank with confidence. DFT often gives a metal weak moments that the real one lacks, so this one's may not be real."]}, "run_times": {"this_property": ["Our DFT code, r²SCAN single point with density of states, 4 runs (8 atoms, 243 k-points, 1,024-point k-mesh for the density of states, spin-polarised): 14 to 26 s each on 16 vCPUs (AMD EPYC), summing to 79 s.", "Of these, the runs added for the analysis of the shells (methods run: r²SCAN) used 13 vCPU-minutes.", "Of these, the runs added for the analysis of the Fermi level (methods run: r²SCAN) used 7.7 vCPU-minutes.", "A calculation may also rest on runs that weren't added for it."]}}